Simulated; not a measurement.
{"series": "A free film of a compound in the phase antipolar orthorhombic (Pbca) with (001) faces, 6 layers of cations thick, at its crystal's own lattice, bare, doped with 1 × (1 Sr for the host's cation and 1 O vacancy) in the cell", "what_changes": "the compound", "about": "These values are gathered from the members' own records, and the series may have further members that aren't given here. A pair of members is compared in the methods that have both. The methods disagree on it if two put it in opposite orders, each by more than any stated margin, and it's otherwise too close to tell if one is within that margin. Signs are counted likewise. A percentage is null where the mean size is within the margin. Agreement between methods doesn't show that they're right.", "quantities": [{"quantity": "the segregation energy from the middle to the top layer, in eV for each atom of the first-named dopant", "methods_and_checks": ["Single points, in VASP unless another code is named, on r²SCAN+rVV10 structures that the learned potential PET-MAD searched, at 0 K with static nuclei. One-shot HSE06 is HSE06's energy and levels on r²SCAN+rVV10's orbitals, without self-consistency. Each member is in the lowest form that was found to keep its phase and its dopants' depth, and their sites in those needn't be alike. r²SCAN+rVV10's segregation energies, against 4 estimated from annealed surfaces (Y in ZrO2 and Al2O3, Ca in MgO and Mg in Al2O3): 143% off on average (our mark is 50%), and 3 are too large in size; 4 of 4 have the right sign. This missed our marks. Their trends across dopants, and the solution energies, are unchecked. A search with twice the effort, from another seed, found a lower form, by over 0.05 eV a cell, in 3 of 35 of the dopants' depths that keep their phase. The largest gain was 1.05 eV a cell, or 70% of their mean solution energy."], "members": [{"member": "ZrO2", "note": "Its record lists doubts. With the dopants in the second layer, the O vacancy has ended at or partly at the top face, so the values there include its own segregation. Both faces are grooved, as each outer plane has only half of its cations, in ridges. The layers here are equal groups of cations in order of height, so the top one is the ridge and half of the plane under it, and the second has the rest of that plane and half of the next. The middle has that one's other half, so a dopant there can lie as near a face as one in the second layer. Depths count from halfway up the ridge.", "r²SCAN+rVV10": -1.872, "r²SCAN": -1.788, "PBEsol": -1.595, "LDA": -1.614, "one-shot HSE06": -1.748}, {"member": "Hf0.5Zr0.5O2", "note": "Its record lists doubts. With the dopants in the second layer, the O vacancy has ended at or partly at the top face, so the values there include its own segregation. Both faces are grooved, as each outer plane has only half of its cations, in ridges. The layers here are equal groups of cations in order of height, so the top one is the ridge and half of the plane under it, and the second has the rest of that plane and half of the next. The middle has that one's other half, so a dopant there can lie as near a face as one in the second layer. Depths count from halfway up the ridge.", "r²SCAN+rVV10": -2.14, "r²SCAN": -2.042, "PBEsol": -1.828, "LDA": -1.838, "one-shot HSE06": -1.965}], "agreement": {"margin": 0.03, "all methods": {"on_each_member's_sign": {"agree": 2, "disagree": 0}, "on_each_pair's_order": {"agree": 1, "disagree": 0}}, "r²SCAN against r²SCAN+rVV10": {"on_each_member's_sign": {"agree": 2, "disagree": 0}, "on_each_pair's_order": {"agree": 1, "disagree": 0}, "mean_difference": 0.091, "mean_absolute_difference_as_percent_of_the_mean_size": 4.5, "mean_absolute_difference_in_changes_between_members_as_percent_of_their_mean_size": 5.2}, "PBEsol against r²SCAN+rVV10": {"on_each_member's_sign": {"agree": 2, "disagree": 0}, "on_each_pair's_order": {"agree": 1, "disagree": 0}, "mean_difference": 0.295, "mean_absolute_difference_as_percent_of_the_mean_size": 14.7, "mean_absolute_difference_in_changes_between_members_as_percent_of_their_mean_size": 13.1}, "LDA against r²SCAN+rVV10": {"on_each_member's_sign": {"agree": 2, "disagree": 0}, "on_each_pair's_order": {"agree": 1, "disagree": 0}, "mean_difference": 0.28, "mean_absolute_difference_as_percent_of_the_mean_size": 14.0, "mean_absolute_difference_in_changes_between_members_as_percent_of_their_mean_size": 16.4}, "one-shot HSE06 against r²SCAN+rVV10": {"on_each_member's_sign": {"agree": 2, "disagree": 0}, "on_each_pair's_order": {"agree": 1, "disagree": 0}, "mean_difference": 0.15, "mean_absolute_difference_as_percent_of_the_mean_size": 7.5, "mean_absolute_difference_in_changes_between_members_as_percent_of_their_mean_size": 19.0}}}, {"quantity": "the segregation energy from the middle to the second layer, in eV for each atom of the first-named dopant", "methods_and_checks": ["Single points, in VASP unless another code is named, on r²SCAN+rVV10 structures that the learned potential PET-MAD searched, at 0 K with static nuclei. One-shot HSE06 is HSE06's energy and levels on r²SCAN+rVV10's orbitals, without self-consistency. Each member is in the lowest form that was found to keep its phase and its dopants' depth, and their sites in those needn't be alike. r²SCAN+rVV10's segregation energies, against 4 estimated from annealed surfaces (Y in ZrO2 and Al2O3, Ca in MgO and Mg in Al2O3): 143% off on average (our mark is 50%), and 3 are too large in size; 4 of 4 have the right sign. This missed our marks. Their trends across dopants, and the solution energies, are unchecked. A search with twice the effort, from another seed, found a lower form, by over 0.05 eV a cell, in 3 of 35 of the dopants' depths that keep their phase. The largest gain was 1.05 eV a cell, or 70% of their mean solution energy."], "members": [{"member": "ZrO2", "note": "Its record lists doubts. With the dopants in the second layer, the O vacancy has ended at or partly at the top face, so the values there include its own segregation. Both faces are grooved, as each outer plane has only half of its cations, in ridges. The layers here are equal groups of cations in order of height, so the top one is the ridge and half of the plane under it, and the second has the rest of that plane and half of the next. The middle has that one's other half, so a dopant there can lie as near a face as one in the second layer. Depths count from halfway up the ridge.", "r²SCAN+rVV10": -0.582, "r²SCAN": -0.559, "PBEsol": -0.473, "LDA": -0.428, "one-shot HSE06": -0.552}, {"member": "Hf0.5Zr0.5O2", "note": "Its record lists doubts. With the dopants in the second layer, the O vacancy has ended at or partly at the top face, so the values there include its own segregation. Both faces are grooved, as each outer plane has only half of its cations, in ridges. The layers here are equal groups of cations in order of height, so the top one is the ridge and half of the plane under it, and the second has the rest of that plane and half of the next. The middle has that one's other half, so a dopant there can lie as near a face as one in the second layer. Depths count from halfway up the ridge.", "r²SCAN+rVV10": -0.699, "r²SCAN": -0.672, "PBEsol": -0.579, "LDA": -0.543, "one-shot HSE06": -0.657}], "agreement": {"margin": 0.03, "all methods": {"on_each_member's_sign": {"agree": 2, "disagree": 0}, "on_each_pair's_order": {"agree": 1, "disagree": 0}}, "r²SCAN against r²SCAN+rVV10": {"on_each_member's_sign": {"agree": 2, "disagree": 0}, "on_each_pair's_order": {"agree": 1, "disagree": 0}, "mean_difference": 0.025, "mean_absolute_difference_as_percent_of_the_mean_size": 3.9, "mean_absolute_difference_in_changes_between_members_as_percent_of_their_mean_size": 3.4}, "PBEsol against r²SCAN+rVV10": {"on_each_member's_sign": {"agree": 2, "disagree": 0}, "on_each_pair's_order": {"agree": 1, "disagree": 0}, "mean_difference": 0.114, "mean_absolute_difference_as_percent_of_the_mean_size": 17.9, "mean_absolute_difference_in_changes_between_members_as_percent_of_their_mean_size": 9.4}, "LDA against r²SCAN+rVV10": {"on_each_member's_sign": {"agree": 2, "disagree": 0}, "on_each_pair's_order": {"agree": 1, "disagree": 0}, "mean_difference": 0.155, "mean_absolute_difference_as_percent_of_the_mean_size": 24.2, "mean_absolute_difference_in_changes_between_members_as_percent_of_their_mean_size": 1.7}, "one-shot HSE06 against r²SCAN+rVV10": {"on_each_member's_sign": {"agree": 2, "disagree": 0}, "on_each_pair's_order": {"agree": 1, "disagree": 0}, "mean_difference": 0.036, "mean_absolute_difference_as_percent_of_the_mean_size": 5.6, "mean_absolute_difference_in_changes_between_members_as_percent_of_their_mean_size": 10.3}}}, {"quantity": "the segregation energy from the second to the top layer, in eV for each atom of the first-named dopant", "methods_and_checks": ["Single points, in VASP unless another code is named, on r²SCAN+rVV10 structures that the learned potential PET-MAD searched, at 0 K with static nuclei. One-shot HSE06 is HSE06's energy and levels on r²SCAN+rVV10's orbitals, without self-consistency. Each member is in the lowest form that was found to keep its phase and its dopants' depth, and their sites in those needn't be alike. r²SCAN+rVV10's segregation energies, against 4 estimated from annealed surfaces (Y in ZrO2 and Al2O3, Ca in MgO and Mg in Al2O3): 143% off on average (our mark is 50%), and 3 are too large in size; 4 of 4 have the right sign. This missed our marks. Their trends across dopants, and the solution energies, are unchecked. A search with twice the effort, from another seed, found a lower form, by over 0.05 eV a cell, in 3 of 35 of the dopants' depths that keep their phase. The largest gain was 1.05 eV a cell, or 70% of their mean solution energy."], "members": [{"member": "ZrO2", "note": "Its record lists doubts. With the dopants in the second layer, the O vacancy has ended at or partly at the top face, so the values there include its own segregation. Both faces are grooved, as each outer plane has only half of its cations, in ridges. The layers here are equal groups of cations in order of height, so the top one is the ridge and half of the plane under it, and the second has the rest of that plane and half of the next. The middle has that one's other half, so a dopant there can lie as near a face as one in the second layer. Depths count from halfway up the ridge.", "r²SCAN+rVV10": -1.29, "r²SCAN": -1.229, "PBEsol": -1.122, "LDA": -1.186, "one-shot HSE06": -1.196}, {"member": "Hf0.5Zr0.5O2", "note": "Its record lists doubts. With the dopants in the second layer, the O vacancy has ended at or partly at the top face, so the values there include its own segregation. Both faces are grooved, as each outer plane has only half of its cations, in ridges. The layers here are equal groups of cations in order of height, so the top one is the ridge and half of the plane under it, and the second has the rest of that plane and half of the next. The middle has that one's other half, so a dopant there can lie as near a face as one in the second layer. Depths count from halfway up the ridge.", "r²SCAN+rVV10": -1.442, "r²SCAN": -1.37, "PBEsol": -1.249, "LDA": -1.296, "one-shot HSE06": -1.308}], "agreement": {"margin": 0.03, "all methods": {"on_each_member's_sign": {"agree": 2, "disagree": 0}, "on_each_pair's_order": {"agree": 1, "disagree": 0}}, "r²SCAN against r²SCAN+rVV10": {"on_each_member's_sign": {"agree": 2, "disagree": 0}, "on_each_pair's_order": {"agree": 1, "disagree": 0}, "mean_difference": 0.0665, "mean_absolute_difference_as_percent_of_the_mean_size": 4.9, "mean_absolute_difference_in_changes_between_members_as_percent_of_their_mean_size": 7.2}, "PBEsol against r²SCAN+rVV10": {"on_each_member's_sign": {"agree": 2, "disagree": 0}, "on_each_pair's_order": {"agree": 1, "disagree": 0}, "mean_difference": 0.18, "mean_absolute_difference_as_percent_of_the_mean_size": 13.2, "mean_absolute_difference_in_changes_between_members_as_percent_of_their_mean_size": 16.4}, "LDA against r²SCAN+rVV10": {"on_each_member's_sign": {"agree": 2, "disagree": 0}, "on_each_pair's_order": {"agree": 1, "disagree": 0}, "mean_difference": 0.125, "mean_absolute_difference_as_percent_of_the_mean_size": 9.2, "mean_absolute_difference_in_changes_between_members_as_percent_of_their_mean_size": 27.6}, "one-shot HSE06 against r²SCAN+rVV10": {"on_each_member's_sign": {"agree": 2, "disagree": 0}, "on_each_pair's_order": {"agree": 1, "disagree": 0}, "mean_difference": 0.114, "mean_absolute_difference_as_percent_of_the_mean_size": 8.3, "mean_absolute_difference_in_changes_between_members_as_percent_of_their_mean_size": 26.3}}}, {"quantity": "the solution energy in the middle, against the dopants' and the host's own compounds, in eV for each atom of the first-named dopant", "methods_and_checks": ["Single points, in VASP unless another code is named, on r²SCAN+rVV10 structures that the learned potential PET-MAD searched, at 0 K with static nuclei. One-shot HSE06 is HSE06's energy and levels on r²SCAN+rVV10's orbitals, without self-consistency. Each member is in the lowest form that was found to keep its phase and its dopants' depth, and their sites in those needn't be alike. r²SCAN+rVV10's segregation energies, against 4 estimated from annealed surfaces (Y in ZrO2 and Al2O3, Ca in MgO and Mg in Al2O3): 143% off on average (our mark is 50%), and 3 are too large in size; 4 of 4 have the right sign. This missed our marks. Their trends across dopants, and the solution energies, are unchecked. A search with twice the effort, from another seed, found a lower form, by over 0.05 eV a cell, in 3 of 35 of the dopants' depths that keep their phase. The largest gain was 1.05 eV a cell, or 70% of their mean solution energy."], "members": [{"member": "ZrO2", "note": "Its record lists doubts. With the dopants in the second layer, the O vacancy has ended at or partly at the top face, so the values there include its own segregation. Both faces are grooved, as each outer plane has only half of its cations, in ridges. The layers here are equal groups of cations in order of height, so the top one is the ridge and half of the plane under it, and the second has the rest of that plane and half of the next. The middle has that one's other half, so a dopant there can lie as near a face as one in the second layer. Depths count from halfway up the ridge.", "r²SCAN+rVV10": 0.42, "r²SCAN": 0.351, "PBEsol": 0.251, "LDA": 0.23, "one-shot HSE06": 0.256}, {"member": "Hf0.5Zr0.5O2", "note": "Its record lists doubts. With the dopants in the second layer, the O vacancy has ended at or partly at the top face, so the values there include its own segregation. Both faces are grooved, as each outer plane has only half of its cations, in ridges. The layers here are equal groups of cations in order of height, so the top one is the ridge and half of the plane under it, and the second has the rest of that plane and half of the next. The middle has that one's other half, so a dopant there can lie as near a face as one in the second layer. Depths count from halfway up the ridge.", "r²SCAN+rVV10": 0.488, "r²SCAN": 0.416, "PBEsol": 0.315, "LDA": 0.283, "one-shot HSE06": 0.321}], "agreement": {"margin": 0.03, "all methods": {"on_each_member's_sign": {"agree": 2, "disagree": 0}, "on_each_pair's_order": {"agree": 1, "disagree": 0}}, "r²SCAN against r²SCAN+rVV10": {"on_each_member's_sign": {"agree": 2, "disagree": 0}, "on_each_pair's_order": {"agree": 1, "disagree": 0}, "mean_difference": -0.0705, "mean_absolute_difference_as_percent_of_the_mean_size": 15.5, "mean_absolute_difference_in_changes_between_members_as_percent_of_their_mean_size": 4.4}, "PBEsol against r²SCAN+rVV10": {"on_each_member's_sign": {"agree": 2, "disagree": 0}, "on_each_pair's_order": {"agree": 1, "disagree": 0}, "mean_difference": -0.171, "mean_absolute_difference_as_percent_of_the_mean_size": 37.7, "mean_absolute_difference_in_changes_between_members_as_percent_of_their_mean_size": 5.9}, "LDA against r²SCAN+rVV10": {"on_each_member's_sign": {"agree": 2, "disagree": 0}, "on_each_pair's_order": {"agree": 1, "disagree": 0}, "mean_difference": -0.198, "mean_absolute_difference_as_percent_of_the_mean_size": 43.5, "mean_absolute_difference_in_changes_between_members_as_percent_of_their_mean_size": 22.1}, "one-shot HSE06 against r²SCAN+rVV10": {"on_each_member's_sign": {"agree": 2, "disagree": 0}, "on_each_pair's_order": {"agree": 1, "disagree": 0}, "mean_difference": -0.165, "mean_absolute_difference_as_percent_of_the_mean_size": 36.5, "mean_absolute_difference_in_changes_between_members_as_percent_of_their_mean_size": 4.4}}}, {"quantity": "the solution energy in the top layer, against the dopants' and the host's own compounds, in eV for each atom of the first-named dopant", "methods_and_checks": ["Single points, in VASP unless another code is named, on r²SCAN+rVV10 structures that the learned potential PET-MAD searched, at 0 K with static nuclei. One-shot HSE06 is HSE06's energy and levels on r²SCAN+rVV10's orbitals, without self-consistency. Each member is in the lowest form that was found to keep its phase and its dopants' depth, and their sites in those needn't be alike. r²SCAN+rVV10's segregation energies, against 4 estimated from annealed surfaces (Y in ZrO2 and Al2O3, Ca in MgO and Mg in Al2O3): 143% off on average (our mark is 50%), and 3 are too large in size; 4 of 4 have the right sign. This missed our marks. Their trends across dopants, and the solution energies, are unchecked. A search with twice the effort, from another seed, found a lower form, by over 0.05 eV a cell, in 3 of 35 of the dopants' depths that keep their phase. The largest gain was 1.05 eV a cell, or 70% of their mean solution energy."], "members": [{"member": "ZrO2", "note": "Its record lists doubts. With the dopants in the second layer, the O vacancy has ended at or partly at the top face, so the values there include its own segregation. Both faces are grooved, as each outer plane has only half of its cations, in ridges. The layers here are equal groups of cations in order of height, so the top one is the ridge and half of the plane under it, and the second has the rest of that plane and half of the next. The middle has that one's other half, so a dopant there can lie as near a face as one in the second layer. Depths count from halfway up the ridge.", "r²SCAN+rVV10": -1.452, "r²SCAN": -1.437, "PBEsol": -1.344, "LDA": -1.384, "one-shot HSE06": -1.492}, {"member": "Hf0.5Zr0.5O2", "note": "Its record lists doubts. With the dopants in the second layer, the O vacancy has ended at or partly at the top face, so the values there include its own segregation. Both faces are grooved, as each outer plane has only half of its cations, in ridges. The layers here are equal groups of cations in order of height, so the top one is the ridge and half of the plane under it, and the second has the rest of that plane and half of the next. The middle has that one's other half, so a dopant there can lie as near a face as one in the second layer. Depths count from halfway up the ridge.", "r²SCAN+rVV10": -1.653, "r²SCAN": -1.626, "PBEsol": -1.513, "LDA": -1.555, "one-shot HSE06": -1.644}], "agreement": {"margin": 0.03, "all methods": {"on_each_member's_sign": {"agree": 2, "disagree": 0}, "on_each_pair's_order": {"agree": 1, "disagree": 0}}, "r²SCAN against r²SCAN+rVV10": {"on_each_member's_sign": {"agree": 2, "disagree": 0}, "on_each_pair's_order": {"agree": 1, "disagree": 0}, "mean_difference": 0.021, "mean_absolute_difference_as_percent_of_the_mean_size": 1.4, "mean_absolute_difference_in_changes_between_members_as_percent_of_their_mean_size": 6.0}, "PBEsol against r²SCAN+rVV10": {"on_each_member's_sign": {"agree": 2, "disagree": 0}, "on_each_pair's_order": {"agree": 1, "disagree": 0}, "mean_difference": 0.124, "mean_absolute_difference_as_percent_of_the_mean_size": 8.0, "mean_absolute_difference_in_changes_between_members_as_percent_of_their_mean_size": 15.9}, "LDA against r²SCAN+rVV10": {"on_each_member's_sign": {"agree": 2, "disagree": 0}, "on_each_pair's_order": {"agree": 1, "disagree": 0}, "mean_difference": 0.083, "mean_absolute_difference_as_percent_of_the_mean_size": 5.3, "mean_absolute_difference_in_changes_between_members_as_percent_of_their_mean_size": 14.9}, "one-shot HSE06 against r²SCAN+rVV10": {"on_each_member's_sign": {"agree": 2, "disagree": 0}, "on_each_pair's_order": {"agree": 1, "disagree": 0}, "mean_difference": -0.0155, "mean_absolute_difference_as_percent_of_the_mean_size": 1.6, "mean_absolute_difference_in_changes_between_members_as_percent_of_their_mean_size": 24.4}}}, {"quantity": "the change in the top's vacuum level over the bottom's, with the dopants in the top layer, in eV", "methods_and_checks": ["Single points, in VASP unless another code is named, on r²SCAN+rVV10 structures that the learned potential PET-MAD searched, at 0 K with static nuclei. One-shot HSE06 is HSE06's energy and levels on r²SCAN+rVV10's orbitals, without self-consistency. Each member is in the lowest form that was found to keep its phase and its dopants' depth, and their sites in those needn't be alike. It hasn't been checked against measurements. A search with twice the effort, from another seed, found a lower form, by over 0.05 eV a cell, in 3 of 35 of the dopants' depths that keep their phase. The largest gain was 1.05 eV a cell, or 70% of their mean solution energy. A doped film often has several nearly tied forms, and which is lowest can change the vacuum's step by 1 eV, or as much as its whole size."], "members": [{"member": "ZrO2", "note": "Its record lists doubts. With the dopants in the second layer, the O vacancy has ended at or partly at the top face, so the values there include its own segregation. Both faces are grooved, as each outer plane has only half of its cations, in ridges. The layers here are equal groups of cations in order of height, so the top one is the ridge and half of the plane under it, and the second has the rest of that plane and half of the next. The middle has that one's other half, so a dopant there can lie as near a face as one in the second layer. Depths count from halfway up the ridge.", "r²SCAN+rVV10": -1.43, "r²SCAN": -1.44, "PBEsol": -1.37, "LDA": -1.37}, {"member": "Hf0.5Zr0.5O2", "note": "Its record lists doubts. With the dopants in the second layer, the O vacancy has ended at or partly at the top face, so the values there include its own segregation. Both faces are grooved, as each outer plane has only half of its cations, in ridges. The layers here are equal groups of cations in order of height, so the top one is the ridge and half of the plane under it, and the second has the rest of that plane and half of the next. The middle has that one's other half, so a dopant there can lie as near a face as one in the second layer. Depths count from halfway up the ridge.", "r²SCAN+rVV10": -1.53, "r²SCAN": -1.53, "PBEsol": -1.46, "LDA": -1.47}], "agreement": {"margin": 0.05, "all methods": {"on_each_member's_sign": {"agree": 2, "disagree": 0}, "on_each_pair's_order": {"agree": 1, "disagree": 0}}, "r²SCAN against r²SCAN+rVV10": {"on_each_member's_sign": {"agree": 2, "disagree": 0}, "on_each_pair's_order": {"agree": 1, "disagree": 0}, "mean_difference": -0.005, "mean_absolute_difference_as_percent_of_the_mean_size": 0.3, "mean_absolute_difference_in_changes_between_members_as_percent_of_their_mean_size": 10.0}, "PBEsol against r²SCAN+rVV10": {"on_each_member's_sign": {"agree": 2, "disagree": 0}, "on_each_pair's_order": {"agree": 1, "disagree": 0}, "mean_difference": 0.065, "mean_absolute_difference_as_percent_of_the_mean_size": 4.4, "mean_absolute_difference_in_changes_between_members_as_percent_of_their_mean_size": 10.0}, "LDA against r²SCAN+rVV10": {"on_each_member's_sign": {"agree": 2, "disagree": 0}, "on_each_pair's_order": {"agree": 1, "disagree": 0}, "mean_difference": 0.06, "mean_absolute_difference_as_percent_of_the_mean_size": 4.1, "mean_absolute_difference_in_changes_between_members_as_percent_of_their_mean_size": 0.0}}}]}